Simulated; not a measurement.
{"film": "amorphous In–Ga–Zn oxide (In:Ga:Zn = 2:2:1)", "defect": "one added H", "method": "Plane-wave PAW DFT in VASP 6.6.1, with the potentials In_d, Ga_d_GW, Zn, O and H, at 450 eV, in a periodic amorphous cell of about 72 metal atoms, made self-consistent at the one k-point (¼, ¼, ¼). Each run begins with a rough one in PBEsol, which in a charged cell gives a BRMIX warning, as it starts from neutral atoms. Every run is a single point at a structure that r²SCAN relaxed in our DFT code, in a cell that a learned potential had quenched. A defect's structure is a minimum from a search about one site. It needn't be the lowest there, nor its charge the stable one. The cell has one defect for about 100 O, and a uniform background cancels any charge. Its O are matched to the perfect film's by the least movement, which also names any vacant site, and a distance from the defect is from the nearest of that site and its H. r²SCAN and LAK are meta-GGAs, and HSE06 is a screened hybrid. A shift is a core electron's binding energy, as XPS sees it, less its element's mean in the perfect cell. An initial-state shift has no hole, and is that of the depth of r²SCAN's 1s level, for the metals too. A shift with the hole comes from the cost in total energy of taking an electron from one atom's O 1s, In 3d, Ga 2p or Zn 2p shell and out of the cell, while the valence electrons relax, without spin, and the atoms and the other core electrons are held. That cost less the 1s level's depth is set against its mean over eight O, or two atoms of that metal, drawn at random from the perfect cell, and the difference is added to the initial-state shift. A defect's cell is aligned with the perfect one on the levels of the half of the atoms that lie furthest from the defect. The atoms described are any hydroxyl's O, the nearest metal to any H on metal and, where electrons are trapped, the nearby metal or pair of metals whose spheres gain most s electrons in r²SCAN. Beside an H, those must also match the metals that hold the electrons in our DFT code. If that leaves no O or no metal, the most changed one is added, which is that within 4 Å whose 1s level the defect moves most, up or down. In, Ga and Zn count as bonded to O within 2.65, 2.35 and 2.5 Å, and to H within 2.45, 2.2 and 2.25, and H to O within 1.3.", "film's_making": "The film is modelled by 8 cubic, periodic and stoichiometric cells of 168 atoms, with no surface and no hydrogen of their own. A learned potential cooled each from a melt, at 10 K/ps from 1,900 to 700 K, at no pressure. r²SCAN relaxed the cells to zero pressure, though a cube keeps a shear stress of about 1 GPa, and aged them: it put a vacancy (neutral, and +2) or a proton at each O, or a hydride beside each metal atom, relaxed, undid that and relaxed again, and kept any form that was over 0.04 eV lower with no O–O or metal–metal bond. A wider search can still find lower ones. A sputtered or ALD film isn't made so, and its structure may differ.", "known_errors": "An initial-state shift can have the wrong sign beside a defect: in our first 450 or so defects, r²SCAN's hole added 0.4 to 1.0 eV at a hydroxyl, and took 0.3 to 1.0 eV from a metal with trapped electrons, 0.2 ± 0.1 from a hydride's metal and 0.1 ± 0.2 from an O beside a vacancy. Beside a charged defect that was alone, with no free carriers, the shifts would be roughly 0.2 eV higher for each positive charge and lower for each negative one, which can be 100% of them, and that isn't added. The few drawn atoms leave the zero of the shifts with a hole unsure by about 0.04 eV, or 8% of a shift of 0.5 eV. In five defects' cells, a cutoff of 600 eV or four k-points moved r²SCAN's shifts by at most 0.01 eV, or 2% of their mean size. Between gases, such shifts were within about 5% of those of PySCF with all electrons, though each metal had only two or three gases. No larger cell was tried, and no second code has repeated a film.", "lab_check": "Against hydroxyls' measured O 1s shifts in eight crystalline hydroxides and oxyhydroxides, r²SCAN's were 14% (0.16 eV) off on average, mostly too small, which passes our bar of 25%. LAK's and HSE06's were 12% off. In amorphous InGaZnO₄, ZnGa₂O₄ and ZnAl₂O₄, seven separations of O 1s from a metal's line, less the same in that metal's own oxide, were 92% (0.23 eV) off in r²SCAN, which misses that bar, though the sources themselves scatter by 0.1 to 0.3 eV. The shifts of metal–metal bonds in GaSe and InSe had the right sign and were 33% too small, but are too few for a test. No shift at a vacancy or a hydride was checked.", "series": "XPS shifts: added H atoms in amorphous In–Ga–Zn oxide (In:Ga:Zn = 2:2:1)", "cell": {"name": "cell 6, site 74", "atoms_with_no_defect": "In28 Ga28 Zn14 O98", "side_Å": 13.03, "film's_density_g/cm³": 5.88}, "charge": "−1", "hydrogen_is": "a hydroxyl", "atoms_within_4_Å_of_the_defect_or_described_below,_by_their_numbers_in_this_cell,_xyz_in_Å": "H 168: 0.00 0.00 0.00; O 144: 0.80 -0.03 -0.57; O 134: -1.58 -0.53 1.17; Zn 61: 0.42 -1.17 -2.17; In 25: 1.84 1.82 -0.89; Zn 60: -2.23 -1.55 -0.40; O 74: -0.66 -2.50 -1.25; O 151: 1.27 -0.49 2.56; O 87: -1.86 2.26 0.13; In 1: 2.64 -0.94 0.94; Ga 40: -2.73 0.93 1.16; Zn 67: 1.21 1.51 2.63; O 115: -2.74 -0.32 -1.76; In 21: -0.66 -1.40 2.88; O 102: 1.12 2.98 0.92; O 109: 3.06 1.07 0.68; O 160: 1.84 -2.74 0.29; O 81: -0.78 1.78 2.70; O 101: -0.48 -0.25 -3.65; O 105: 0.79 2.53 -2.66; In 12: 0.07 -3.76 0.38; In 14: -0.94 3.51 1.52; O 90: -1.16 -3.23 2.01; In 0: -4.80 1.87 2.61", "about_this_form": ["Its H is bonded as at charge +1, and metals nearby trap the two further electrons. Except in Ga-rich films with no In, such forms nearly always lie over their site's form at +1 in HSE06, even with the Fermi level at the conduction edge."], "atoms": [{"line": "O 1s of atom 144", "is": "a hydroxyl's O", "neighbours_(and_how_many_O_each_metal_has)": "Zn at 2.01 Å (4 O), In at 2.14 Å (6 O), In at 2.54 Å (6 O); H at 0.981 Å", "from_the_defect_Å": 0.98, "in_the_perfect_film": "Zn at 1.89 Å (4 O), In at 2.03 Å (5 O), In at 2.17 Å (6 O)", "moved_from_there_Å": 0.21, "initial-state_shift_in_r²SCAN_eV": 0.78, "of_which_the_change_from_the_perfect_film_eV": 1.68, "shift_with_the_hole_eV": {"r²SCAN": 1.39, "LAK": 1.5, "HSE06": 1.37}}, {"line": "In 3d of atom 0", "is": "a metal with a share of the trapped electrons", "neighbours": "O at 2.14, 2.17 and 2.20 Å; nearest metal Ga at 2.71 Å", "from_the_defect_Å": 5.78, "in_the_perfect_film": "O at 2.03, 2.05, 2.06 and 2.08 Å; nearest metal Zn at 3.00 Å", "moved_from_there_Å": 0.52, "s_electrons_gained_in_r²SCAN": 0.16, "initial-state_shift_in_r²SCAN_eV": 0.34, "of_which_the_change_from_the_perfect_film_eV": -0.19, "shift_with_the_hole_eV": {"r²SCAN": -0.16, "LAK": -0.14, "HSE06": -0.19}}], "other_atoms_within_4_Å": {"columns": "the atom (and its neighbours), its distance from the defect in Å, its initial-state shift in r²SCAN, and the change in that from the perfect film, in eV", "rows": ["O 134 (InGaZn) 2.03 -0.29 -0.09", "Zn 61 (4 O) 2.50 -0.10 0.47", "In 25 (6 O, was 5 O) 2.73 -0.16 0.21", "Zn 60 (4 O) 2.75 -0.58 -0.06", "O 74 (In2Zn2) 2.88 -0.09 0.04", "O 151 (In3Zn) 2.90 0.28 -0.05", "O 87 (In2Ga) 2.93 0.15 -0.14", "In 1 (6 O) 2.95 -0.20 0.28", "Ga 40 (3 O, was 4 O) 3.10 0.10 0.23", "Zn 67 (5 O) 3.27 -0.04 -0.20", "O 115 (InGaZn) 3.27 -0.91 -0.69", "In 21 (5 O) 3.27 0.14 0.04", "O 102 (In2GaZn, was InGaZn) 3.31 0.11 0.05", "O 109 (In3, was In3Zn) 3.31 -0.41 0.16", "O 160 (In2Zn) 3.31 -0.32 0.33", "O 81 (InGaZn, was InGa2) 3.33 -0.41 -0.49", "O 101 (InGaZn2) 3.69 -0.01 -0.13", "O 105 (InGa2) 3.76 0.15 0.07", "In 12 (5 O) 3.78 -0.23 0.11", "In 14 (5 O) 3.94 -0.36 0.03", "O 90 (In3, was In3Zn) 3.98 0.06 0.12"]}, "initial-state_shifts_in_r²SCAN_of_the_cell's_97_O_other_than_a_hydroxyl's": {"mean_change_from_the_perfect_film_of_the_12_within_4_Å_eV": -0.07, "greatest_eV": {"here": 0.86, "at_the_same_sites_in_the_perfect_film": 0.91}, "number_over_+0.8_eV": {"here": 1, "at_the_same_sites_in_the_perfect_film": 2}}, "rough_addition_to_the_shifts_beside_the_defect_if_it_were_alone,_with_no_background_or_free_carriers,_as_a_point_charge_in_the_film's_calculated_static_permittivity_eV": -0.21, "mean_seconds_for_one_hole_on_16_vCPUs,_with_the_last_two_starting_from_r²SCAN's_orbitals": {"the start in PBEsol": 284, "r²SCAN": 543, "LAK": 701, "HSE06": 3208}, "run_times": ["r²SCAN ground state, with core levels and field gradients, in VASP, 2 runs (168 to 169 atoms): 701 to 792 s each on 16 vCPUs (Intel Xeon).", "single points with a core hole in r²SCAN, then LAK, then HSE06, in VASP, 2 runs (169 atoms): 4,589 to 4,890 s each on 16 vCPUs (AMD EPYC).", "LAK ground state, with core levels and field gradients, in VASP (169 atoms): 1,076 s on 16 vCPUs (AMD EPYC).", "HSE06 ground state, with core levels and field gradients, in VASP (169 atoms): 3,896 s on 16 vCPUs (AMD EPYC)."]}